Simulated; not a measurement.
{"formula": "CaSi2", "space_group": "R-3m", "property": "phonon spectrum", "method": {"name": "harmonic phonons by finite displacements in r²SCAN", "program": "The DFT code for the forces and phonopy 4.13 for the interpolation, with our own scripts for the force constants and sums", "known_error": "In our tests on crystals that r²SCAN makes metals without moments, the entropy at 298 K was typically 2% from the measured one and at worst 13% too low (13 crystals), the highest optical frequency at Γ, without any longitudinal shift, typically 4% and at worst 14% (14), and the zone's boundary wasn't tested."}, "notes": ["The force constants are from frozen waves at 8 distinct wavevectors, on a superlattice that is at least 13 Å across.", "The electrons are smeared by 0.15 eV, which weakens any anomaly that comes from the Fermi surface.", "The sums over the modes are given whether or not the crystal survives to each temperature, and leave out anharmonicity, thermal expansion and the electrons' part.", "The k-points can move a metal's low modes far: in our tests a denser mesh raised one by half in one metal, and made a large imaginary one real in another.", "An instability that the Fermi surface causes between the calculated wavevectors could be missed, as could a weak one to a uniform strain.", "The Debye temperature is that of a Debye spectrum with the same mean frequency, and can lie far from the usual one, which rests on the sound waves.", "The dispersion's lines are in the reciprocal axes of the conventional cell, and run from Γ up to the wave that doubles the primitive cell. A point with * is interpolated, which is least sure for the lowest branches, and can make a real mode imaginary.", "Wavevectors q are in the reciprocal axes of the conventional cell."], "structure": {"cell": {"a": 3.837, "c": 15.823}, "sites": [["Ca", "3a", 0, 0, 0], ["Si", "6c", 0, 0, 0.197]], "relaxed_in": "r²SCAN", "starting_structure": "a calculated one from the Materials Project"}, "values": {"has_imaginary_modes": false, "highest_frequency_cm-1": 428, "optical_frequencies_at_gamma_cm-1": [170, 170, 270, 377, 424, 424], "frequencies_at_zone_boundary_cm-1": {"q = (1/2, 0, 1/2)": [104, 158, 190, 200, 239, 246, 371, 381, 394], "q = (0, 0, 3/2)": [115, 115, 131, 131, 195, 238, 387, 428, 428], "q = (0, 1/2, 1)": [148, 149, 173, 193, 211, 259, 371, 393, 398]}, "dispersion_cm-1": {"(ζ, 0, 0)": {"ζ = 0": [0, 0, 0, 170, 170, 270, 377, 424, 424], "ζ = 3/8*": [105, 147, 186, 191, 235, 239, 354, 395, 401], "ζ = 3/4": [107, 124, 174, 180, 206, 246, 355, 404, 413], "ζ = 9/8*": [105, 106, 147, 163, 170, 249, 374, 420, 423], "ζ = 3/2": [148, 149, 173, 193, 211, 259, 371, 393, 398]}, "(ζ, ζ, 0)": {"ζ = 0": [0, 0, 0, 170, 170, 270, 377, 424, 424], "ζ = 1/6*": [106, 123, 168, 194, 207, 247, 350, 402, 404], "ζ = 1/4": [141, 170, 185, 211, 224, 236, 350, 376, 395], "ζ = 1/3*": [164, 169, 194, 215, 229, 234, 352, 356, 396], "ζ = 1/2": [148, 149, 173, 193, 211, 259, 371, 393, 398]}, "(0, 0, ζ)": {"ζ = 0": [0, 0, 0, 170, 170, 270, 377, 424, 424], "ζ = 3/8*": [35, 35, 65, 167, 167, 268, 379, 425, 425], "ζ = 3/4*": [67, 67, 124, 158, 158, 261, 382, 426, 426], "ζ = 9/8*": [96, 96, 144, 144, 171, 249, 386, 427, 427], "ζ = 3/2": [115, 115, 131, 131, 195, 238, 387, 428, 428]}}, "density_of_states": {"bin_width_cm-1": 25, "percent_of_modes": [0, 0, 1, 2, 5, 9, 12, 16, 6, 13, 2, 0, 0, 0, 12, 12, 8, 0]}, "mean_frequency_cm-1": 249, "mean_frequency_by_element_cm-1": {"Ca": 177, "Si": 285}, "debye_temperature_of_the_mean_frequency_K": 478, "widest_gap_cm-1": 79, "branch_groups": [{"branches": 6, "range_cm-1": [0, 270], "kinetic_energy_percent": {"Si": 51, "Ca": 49}}, {"branches": 3, "range_cm-1": [349, 428], "kinetic_energy_percent": {"Si": 99}}], "zero_point_energy_meV_per_atom": 46.3, "vibrational_free_energy_meV_per_atom": {"50 K": 46, "100 K": 45, "200 K": 33, "298 K": 12, "600 K": -92, "1000 K": -288}, "vibrational_entropy_J_per_K_mol_atoms": {"50 K": 1.1, "100 K": 5.7, "200 K": 16.2, "298 K": 24.4, "600 K": 40.6, "1000 K": 53.1}, "isochoric_heat_capacity_J_per_K_mol_atoms": {"50 K": 3.2, "100 K": 10.8, "200 K": 18.9, "298 K": 21.8, "600 K": 24.1, "1000 K": 24.6}, "isochoric_specific_heat_at_298_K_J_per_g_K": 0.681, "mean_on_site_force_constant_N_per_m": {"Ca": 80, "Si": 153}, "rms_displacement_along_one_axis_at_298_K_Å": {"Ca": 0.09, "Si": 0.082}, "rms_displacement_along_one_axis_at_0_K_Å": {"Ca": 0.051, "Si": 0.051}, "rms_displacement_by_axis_at_298_K_Å": {"Ca": {"c": 0.081, "perpendicular to c": 0.095}, "Si": {"c": 0.082, "perpendicular to c": 0.082}}}, "measured": ["Measured on CaSi2 (layered Zintl phase, R-3m): highest zone-centre phonon 415 cm⁻¹ (powder, Raman spectroscopy)."], "ground_state": {"method": "r²SCAN", "program": "dft", "energy_above_hull_meV_per_atom": 0, "magnetic_order": "none"}, "notes_on_the_results": {"notes": ["The zone's boundary is listed only where a wave doubles the cell. The softest mode there has 52% of its kinetic energy on Ca and 48% on Si, and moves the atoms mostly perpendicular to c. Ca moves furthest."]}, "run_times": {"this_property": ["r²SCAN single point (3 atoms, 2,560 k-points): 10 s on 4 vCPUs (AMD EPYC).", "r²SCAN single point, 27 runs: from 10 s (3 atoms, 2,560 k-points) to 55 s (12 atoms, 640 k-points) on 16 vCPUs, summing to 11 min.", "phonopy, phonon spectrum and thermal properties from given force constants (3 atoms): 2 s on 4 vCPUs (AMD EPYC).", "phonopy, phonon density of states from given force constants (3 atoms): 2 s on 4 vCPUs (AMD EPYC).", "phonopy, phonon dispersion from given force constants (3 atoms): 2 s on 4 vCPUs (AMD EPYC).", "Together these used 3.0 vCPU-hours."]}}